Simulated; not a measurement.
{"formula": "Mn3Fe(PO4)4", "space_group": "Cm", "property": "orbital make-up of the electronic states", "method": {"name": "r²SCAN+U (U = 1.7 eV on Mn and 2.5 eV on Fe), with Löwdin's projections of the states", "program": "our DFT code", "known_error": "In our tests on eleven compounds of Cr to Ni, VASP's U, which acts on other orbitals than our DFT code's, gave the d states 1 to 9 points more of the valence edge, in one made the lowest empty state another band's, and moved the d states' centre up by up to 0.4 eV and the anion's p down by up to 0.6 in the five where those were compared, while another choice of orbitals often changes a share by 10 to 60% of itself."}, "notes": ["Our DFT code projects the states on free atoms' orbitals, made orthogonal by Löwdin's method, and our own script averages over energy, so counts and shares are approximate.", "A shell's centre is the mean energy of the middle 80% of its filled states, over all its element's atoms, and its marks are the means around their 10% and 90% points. Its count includes its share of the bonds, so a formally empty shell has one too.", "What a shell has below the lowest energy that is counted, as in the 2s bands of N, O and F, is left out, so its count can be short.", "Energies are from the valence-band top, and states are counted down to −12 eV. A shell may have gaps between its marks, so its centre is a mean and needn't be a level. Weight in a distant band can pull a mark far out, and the centre too.", "The U lowers the filled states of the shell that it acts on and raises the empty ones, so these figures depend on its size.", "The shares of the highest filled and the lowest empty state are means over any states that are degenerate with them. Those within 0.3 eV can differ, since a flatter band nearby can outweigh that state.", "The rest of the states lies in shells that aren't named, such as most elements' outer s, or in no orbital, as between the atoms. Most metals' empty p shells aren't projected on, so their neighbours' counts and shares take in part of that weight.", "The remaining notes are on the crystal's structure and ground state.", "In our tests on oxides, the gap in r²SCAN with a U missed measured ones by 0.5 eV on average, and was about as often too wide as too narrow.", "r²SCAN+U can choose the wrong magnetic order, or give one to a crystal that really has none."], "caution": "The crystal's structure or ground state is in some doubt; see the notes after the results.", "structure": {"cell": {"a": 19.414, "b": 11.803, "c": 4.804, "beta": 90.03}, "sites": [["Mn", "2a", 0, 0, 0], ["Mn", "2a", 0.2485, 0, 0.3326], ["Mn", "4b", 0.0347, 0.2509, 0.501], ["Mn", "4b", 0.2848, 0.2493, 0.8397], ["Fe", "2a", 0.5038, 0, 0.9809], ["Fe", "2a", 0.7548, 0, 0.3661], ["P", "2a", 0.0939, 0, 0.5208], ["P", "2a", 0.343, 0, 0.813], ["P", "2a", 0.5961, 0, 0.5304], ["P", "2a", 0.8469, 0, 0.8185], ["P", "4b", 0.191, 0.2527, 0.3194], ["P", "4b", 0.4411, 0.2483, 0.0218], ["O", "2a", 0.0814, 0, 0.2063], ["O", "2a", 0.1716, 0, 0.5695], ["O", "2a", 0.3296, 0, 0.1274], ["O", "2a", 0.4201, 0, 0.7646], ["O", "2a", 0.5832, 0, 0.2205], ["O", "2a", 0.6726, 0, 0.5919], ["O", "2a", 0.835, 0, 0.1287], ["O", "2a", 0.924, 0, 0.7579], ["O", "4b", 0.0591, 0.102, 0.6675], ["O", "4b", 0.0589, 0.3994, 0.68], ["O", "4b", 0.1131, 0.2532, 0.2715], ["O", "4b", 0.2034, 0.2517, 0.6344], ["O", "4b", 0.2253, 0.1506, 0.1715], ["O", "4b", 0.2265, 0.3548, 0.176], ["O", "4b", 0.3075, 0.102, 0.6677], ["O", "4b", 0.3104, 0.3994, 0.6672], ["O", "4b", 0.3632, 0.2489, 0.0694], ["O", "4b", 0.4534, 0.2489, 0.7066], ["O", "4b", 0.476, 0.1465, 0.1681], ["O", "4b", 0.476, 0.3506, 0.1669]], "relaxed_in": "r²SCAN+U (U = 1.7 eV on Mn and 2.5 eV on Fe)", "starting_structure": "a calculated one from the Materials Project"}, "values": {"filled_shells": {"Mn 3d": {"electrons_per_atom": 4.9, "centre_eV": -3.41, "lower_mark_eV": -6.1, "upper_mark_eV": -0.9}, "Fe 3d": {"electrons_per_atom": 5.6, "centre_eV": -6.03, "lower_mark_eV": -7.7, "upper_mark_eV": -2.1}, "P 3p": {"electrons_per_atom": 1.0, "centre_eV": -5.58, "lower_mark_eV": -6.9, "upper_mark_eV": -2.8}, "O 2p": {"electrons_per_atom": 5.0, "centre_eV": -3.39, "lower_mark_eV": -7.0, "upper_mark_eV": -0.9}}, "shares_within_0.3_eV_of_the_valence_band_top_percent": {"O 2p": 66, "Mn 3d": 29, "Fe 3d": 2, "the rest": 3}, "shares_within_0.3_eV_of_the_conduction_band_bottom_percent": {"Mn 3d": 56, "O 2p": 28, "Fe 3d": 4, "P 3p": 2, "the rest": 10}, "shares_of_the_highest_filled_state_percent": {"O 2p": 69, "Mn 3d": 28, "the rest": 2}, "shares_of_the_lowest_empty_state_percent": {"Mn 3d": 58, "O 2p": 25, "Fe 3d": 4, "P 3p": 2, "the rest": 10}}, "ground_state": {"method": "r²SCAN+U", "program": "our DFT code", "energy_above_hull_meV_per_atom": 13, "magnetic_order": "ferrimagnetic", "kind_of_order_is_decided_in_this_method": false}, "notes_on_the_results": {"notes": ["The remaining notes are on the crystal's structure and ground state.", "The magnetic order is undecided, since the lowest states are too close to rank with confidence. Its opposed Mn and Fe moments are equal, as in an antiferromagnet, and it counts as ferrimagnetic only because no symmetry relates their sites.", "In rougher runs, whose k-points may differ, another magnetic order lies only 1.8 meV per Mn or Fe atom above the one that is given, and has a gap in r²SCAN+U that is about 0.4 eV narrower.", "The electrons with a U may settle in several states, and this is the lowest that a search found in this cell."]}, "run_times": {"this_property": ["Our DFT code, r²SCAN+U single point with density of states (48 atoms, 45 k-points, 432-point k-mesh for the density of states, spin-polarised): 15 min on 16 vCPUs (Intel Xeon)."]}}